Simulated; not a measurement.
{"film": "amorphous In–Zn oxide (In:Zn = 1:2)", "defect": "an added water molecule", "series": "Water molecules in amorphous In–Zn oxide (In:Zn = 1:2), from site to site", "method": "Plane-wave PAW DFT in our DFT code, at the one k-point (¼, ¼, ¼) and at the film's own fixed lattice. r²SCAN found the structures, with the middle of a smooth cutoff at 330 eV in the searches and then at 540 eV. HSE06, DD-PBE0 and HISS are single points at those structures, at 510 eV. DD-PBE0 has 1/ε∞ = 0.249 of exact exchange, by the film's calculated ε∞, and HISS is a double range-separated hybrid. An even number of electrons was relaxed without spin, and then tested for a lower magnetic state in r²SCAN, but not in the hybrids. \"HSE06, relaxed\" is no single point, but has each structure converged again in HSE06. At each charge DFT relaxed starting structures about the site. Where a first round of those gave a form of the wanted sort, with an even number of electrons, a learned potential proposed more. The lowest form of that sort was taken, which needn't be the lowest in the cell. Where hops were searched, it then settled, step by step, into any lower minimum that it reaches with its charge kept, either over less than 0.2 eV or, if that minimum is no hop away, by a way no higher than its lowest hop. The film wasn't annealed about it. Only the neutral molecule was searched, whole or split into two hydroxyls. For those, each H in turn was also tried on every O within 6 Å of the chosen one, so they needn't be neighbours. The first starts lay within about 3.5 Å of the chosen O, and were followed wherever they relaxed to. No dispersion correction was added, which would lower a molecule's energy in the film. Its turning and rattling are treated as harmonic vibrations, which is crude in a wide void. A formation energy counts from the free molecule at rest. The edges are from a 2×2×2 mesh through Γ. Electrons that spread over more than a quarter of the atoms are the band's, and give no value. Atoms' charges and spins, lengths and harmonic wavenumbers are r²SCAN's, the last with all but the defect's own atoms held. A free energy adds the ideal gases, those atoms' modes and an O₂'s spin states, less the chosen O's three modes for each O of the film that those atoms include or replace, and no other change in the film's vibrations or edges. To see whether the glass itself had relaxed, each of r²SCAN's forms was undone and relaxed, which can miss a gain. A form one hop away wasn't, and may include one. It's the end of a hop that was recorded, and others may end lower. In, Ga and Zn count as bonded to O, F or N within 2.65, 2.35 and 2.5 Å, and to Cl within 0.35 more. Two anions are bonded within 2.1 Å, or 2.3 with Cl. A metal's count of O leaves out an added O₂. Its bond to O is broken or made if it passes that length by 0.15 Å on both sides. Coordinates are in Å from the middle of the defect's anions, or from the O that has most of a lone hole, as are a form's distances to the chosen site and to other forms. The film's change leaves out any atom that is added or taken out, with its bonds.", "film's_making": "The film is modelled by 7 cubic, periodic and stoichiometric cells of 156 atoms, with no surface and no hydrogen of their own. A learned potential cooled each from a melt, at 10 K/ps from 1,900 to 700 K, at no pressure. 1 more of this film's cells was dropped for beginning to crystallise. r²SCAN relaxed the cells to zero pressure, though a cube keeps a shear stress of about 1 GPa, and aged them: it put a vacancy (neutral, and +2) or a proton at each O, or a hydride beside each metal atom, relaxed, undid that and relaxed again, and kept any form that was over 0.04 eV lower with no O–O or metal–metal bond. A wider search can still find lower ones. A sputtered or ALD film isn't made so, and its structure may differ.", "known_errors": "At 30 sites of ten such defects in three compositions, r²SCAN's search was repeated with up to twice the starts and other random shakes. Of their 55 forms, 51 kept their energy within 0.05 eV. The other four differed by 0.3 to 0.5 eV (20 to 35% of r²SCAN's mean gap), two each way, so a search can miss a lower form. In cells four times as large, relaxed again in r²SCAN at the lower cutoff and with no new search, 55 formation energies moved by 0.13 eV, and 39 levels by 0.12 (root mean squares; both about 9% of that gap). Those of charged added O, of two holes and of two trapped electrons moved by up to 0.5. At the same structures, 16 r²SCAN levels differed in VASP by 0.04 eV, and 47 formation energies by 0.08 (root mean squares; 3 and 6% of that gap).", "lab_check": "No energy or level of this defect in an amorphous film was compared with a measurement, so those and their trends with composition are unchecked. In crystals, the enthalpies of making Zn(OH)₂, GaOOH and In(OH)₃ from their metals' oxides and water vapour were compared with measured ones, at 298 K and with r²SCAN's harmonic modes. HSE06's were 20% off (0.14 eV for each H₂O; a root mean square), within our bar of 0.2 eV, DD-PBE0's 19%, HISS's 18% and r²SCAN's 6%. HSE06's changes between metals were off by 97% of the measured changes (0.2 eV), which misses our bar of 50%, mostly as it binds GaOOH's water too weakly. The other hybrids' were about as far off, and r²SCAN's by 25%.", "cell": {"atoms": "In24 Zn48 O84", "side_Å": 12.48, "film's_density_g/cm³": 6.17}, "site": "cell 4, site 121, an O that was chosen beside its cell's widest void", "cell's_gap_eV": {"r²SCAN": 0.91, "HSE06": 2.02, "DD-PBE0": 2.7, "HISS": 2.91, "HSE06, relaxed": 2.09}, "charges": [{"charge": "0", "starting_structures": "168", "it_is": "two hydroxyls", "its_anions": [{"atom": "O", "its_metals_(and_how_many_O_each_has)": "Zn at 2.07 Å (4 O), Zn at 2.09 Å (4 O), In at 2.19 Å (5 O)", "Bader_charge_e": -1.3}, {"atom": "O", "its_metals_(and_how_many_O_each_has)": "Zn at 2.17 Å (4 O), In at 2.20 Å (6 O), Zn at 2.21 Å (5 O)", "Bader_charge_e": -1.3}], "hydrogen": [{"nearest_O_Å": 0.985, "next_O_Å": 1.76, "between_those_O_Å": 2.71, "nearest_O's_metals": "Zn at 2.17 Å (4 O), In at 2.20 Å (6 O), Zn at 2.21 Å (5 O)", "other_H_Å": 7.046, "Bader_charge_e": 0.6}, {"nearest_O_Å": 1.031, "next_O_Å": 1.54, "between_those_O_Å": 2.55, "nearest_O's_metals": "Zn at 2.07 Å (4 O), Zn at 2.09 Å (4 O), In at 2.19 Å (5 O)", "other_H_Å": 7.046, "Bader_charge_e": 0.61}], "from_the_chosen_site_Å": 3.71, "film's_change": {"furthest_move": "O by 0.52 Å", "move_over_0.5_Å": "1 O"}, "atoms_within_3.5_Å_xyz": "Zn 0.22 -1.11 -0.17; O -0.27 0.08 1.37; O 1.79 0.07 -1.07; O -0.84 -1.47 -1.81; Zn -1.74 0.26 -1.89; In 0.27 2.17 1.40; O -2.56 0.93 -0.24; Zn 1.20 1.62 -2.18; O 0.79 2.92 -0.59; O -0.79 -2.92 0.59; O 1.58 -2.71 -0.34; In -2.55 0.34 1.89; Zn -0.47 -1.29 2.88; Zn 3.08 1.07 -0.02; O 2.30 1.61 1.68; H -1.47 -2.67 1.26; O -0.56 1.41 -2.97", "its_own_atoms'_wavenumbers_cm⁻¹": [3312, 2476, 1283, 1141, 1140, 796, 410, 404, 367, 363, 332, 222], "formation_energy_eV": {"r²SCAN": -1.07, "HSE06": -0.74, "DD-PBE0": -0.76, "HISS": -0.86, "HSE06, relaxed": -0.71}, "to_add_for_a_free_energy_eV": {"against": "0.01 bar of H₂O", "100 °C": 0.84}, "lowest_form_of_the_other_sort": {"it_is": "a whole molecule", "its_anions": [{"atom": "O", "its_metals_(and_how_many_O_each_has)": "Zn at 2.04 Å (4 O)", "Bader_charge_e": -1.28}], "hydrogen": [{"nearest_O_Å": 1.002, "next_O_Å": 1.58, "between_those_O_Å": 2.56, "nearest_O's_metals": "Zn at 2.04 Å (4 O)", "other_H_Å": 1.596, "Bader_charge_e": 0.63}, {"nearest_O_Å": 0.989, "next_O_Å": 1.78, "between_those_O_Å": 2.74, "nearest_O's_metals": "Zn at 2.04 Å (4 O)", "other_H_Å": 1.596, "Bader_charge_e": 0.62}], "from_the_chosen_site_Å": 2.49, "film's_change": {"furthest_move": "O by 0.30 Å"}, "atoms_within_3.5_Å_xyz": "O 0.00 0.00 0.00; H 0.22 0.56 0.79; H 0.59 -0.81 0.04; Zn -1.88 -0.80 0.01; O 1.17 -2.28 0.11; Zn 1.81 0.88 -1.58; O 2.65 0.29 0.11; O -2.20 0.50 1.43; O 0.56 1.92 1.87; O 0.95 -0.41 -2.70; Zn -1.35 2.28 1.24; O -2.31 -0.47 -1.83; O 1.30 2.65 -0.91; Zn 2.66 -1.32 1.19; Zn -0.29 -2.97 1.35; In 1.11 -2.37 -2.12; O -1.98 -2.69 0.49; In -0.83 0.44 -3.28; In 2.42 2.23 0.88", "its_own_atoms'_wavenumbers_cm⁻¹": [3230, 2961, 1656, 924, 899, 786, 416, 272, 203], "formation_energy_eV": {"r²SCAN": -0.47, "HSE06": -0.1, "DD-PBE0": -0.12, "HISS": -0.15, "HSE06, relaxed": -0.08}, "to_add_for_a_free_energy_eV": {"against": "0.01 bar of H₂O", "100 °C": 0.86}}}], "two_hydroxyls_over_the_whole_molecule_eV": {"r²SCAN": -0.6, "HSE06": -0.63, "DD-PBE0": -0.64, "HISS": -0.71, "HSE06, relaxed": -0.62}, "note_on_the_runs": "A run of rough relaxations has up to four, with the time of all and the steps of the longest.", "run_times": ["rough r²SCAN relaxations of a search, in our DFT code, 45 runs (156 to 159 atoms): 65 to 1,966 s each on 4 vCPUs (AMD EPYC, Intel Xeon).", "relaxations with a learned potential, and not DFT (159 atoms): 6 s on one shared H100.", "r²SCAN relaxation and single point, in our DFT code, 2 runs (159 atoms): 239 to 247 s each on 8 vCPUs (Intel Xeon).", "single points in HSE06, DD-PBE0, HISS, with the search for lower states, in our DFT code, 2 runs (159 atoms): 39 to 40 s each on one H100.", "HSE06 relaxation and single point, in our DFT code, 2 runs (159 atoms): 23 s each on one H100.", "r²SCAN force constants by finite differences, in our DFT code, 3 runs (156 to 159 atoms): 183 to 730 s each on 8 vCPUs (AMD EPYC).", "the molecule H₂O in each method, with its modes, in our DFT code (3 atoms): 346 s on 8 vCPUs (Intel Xeon).", "rough r²SCAN relaxations of a search, in our DFT code (156 atoms): 7 s on one H200.", "r²SCAN relaxation and single point, in our DFT code (156 atoms): 18 s on one H200.", "single points in HSE06, DD-PBE0, HISS, with the search for lower states, in our DFT code (156 atoms): 35 s on one H200.", "HSE06 relaxation and single point, in our DFT code (156 atoms): 27 s on one H200.", "single points in r²SCAN, HSE06, DD-PBE0, HISS, with the search for lower states, in our DFT code (156 atoms): 111 s on one H200.", "single points in HSE06, with the search for lower states, in our DFT code (156 atoms): 34 s on one H200."]}